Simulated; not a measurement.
{"formula": "MgNiPdGa", "space_group": "F-43m", "property": "plasma frequency and Fermi velocity", "method": {"name": "r²SCAN", "program": "The DFT code and BoltzTraP2 26.3.1", "known_error": "In our tests on 28 metals, its plasma frequencies missed the measured ones by 13% in the median and were mostly too high, most of all in the magnets Fe and FeSn, at 1.7 and 2.6 times the measured."}, "notes": ["BoltzTraP2 interpolated the bands from 120 irreducible k-points. The sums over the Fermi surface are at 300 K, without spin–orbit coupling. The plasma frequency is Drude's, unscreened. All electrons are taken to have one mean free path λ, which isn't calculated. Correlations that make electrons heavier are left out."], "values": {"plasma_frequency_eV": 7.06, "rms_fermi_velocity_1e5_m_per_s": 7.46, "resistivity_times_mean_free_path_1e-16_ohm_m2": 7.59}, "structure": {"cell": {"a": 6.042}, "sites": [["Mg", "4a", 0, 0, 0], ["Ni", "4c", 0.25, 0.25, 0.25], ["Pd", "4d", 0.75, 0.75, 0.75], ["Ga", "4b", 0.5, 0.5, 0.5]], "relaxed_in": "r²SCAN", "starting_structure": "a calculated one from the Open Quantum Materials Database"}, "ground_state": {"method": "r²SCAN", "program": "dft", "energy_above_hull_meV_per_atom": 85, "magnetic_order": "none"}, "notes_on_the_results": {"notes": ["On their own k-mesh, these sums have 0.47 states per eV and atom at the Fermi level."]}, "run_times": {"this_property": ["r²SCAN single point with band energies, 3 runs (4 atoms, 9×9×9 k-mesh): from 8 s (bands at 56 k-points) to 11 s (bands at 320 k-points) on 4 vCPUs (AMD EPYC), summing to 27 s.", "BoltzTraP2, band interpolation and Boltzmann transport, 2 runs (4 atoms, 3 bands): 9 s (56 irreducible k-points) and 9 s (120 irreducible k-points) on 4 vCPUs (Intel Xeon).", "Together these used 3.0 vCPU-minutes."]}}